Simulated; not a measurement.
{"formula": "KLiBi2F8", "space_group": "P-1", "property": "orbital make-up of the electronic states", "method": {"name": "r²SCAN, with Löwdin's projections of the states", "program": "our DFT code", "known_error": "In our tests on 61 crystals, our DFT code and VASP agreed within 0.05 eV on a centre and 1 point on a share nine times in ten, but another choice of orbitals often changes a share by 10 to 60% of itself, and typically moves a centre by 0.1 eV, or by 0.3 for an early metal's d and 0.7 for a metal's p."}, "notes": ["Our DFT code projects the states on free atoms' orbitals, made orthogonal by Löwdin's method, and our own script averages over energy, so counts and shares are approximate.", "A shell's centre is the mean energy of the middle 80% of its filled states, over all its element's atoms, and its marks are the means around their 10% and 90% points. Its count includes its share of the bonds, so a formally empty shell has one too.", "What a shell has below the lowest energy that is counted, as in the 2s bands of N, O and F, is left out, so its count can be short.", "Energies are from the valence-band top, and states are counted down to −12 eV, or −17 for K 3p and Bi 6s. A shell may have gaps between its marks, so its centre is a mean and needn't be a level. Weight in a distant band can pull a mark far out, and the centre too.", "The shares of the highest filled and the lowest empty state are means over any states that are degenerate with them. Those within 0.3 eV can differ, since a flatter band nearby can outweigh that state.", "The rest of the states lies in shells that aren't named, such as most elements' outer s, or in no orbital, as between the atoms. Most metals' empty p shells aren't projected on, so their neighbours' counts and shares take in part of that weight.", "These states are calculated without spin–orbit coupling, which would split Bi 6p.", "The remaining notes are on the crystal's structure and ground state.", "Without spin–orbit coupling, the gap in r²SCAN of a compound of Pb, Bi or Po can be far wider than the real one, as it is in PbTe and Bi₂Te₃.", "With spin–orbit coupling a gap in r²SCAN is usually too narrow, so it needn't be nearer the real one than the gap without."], "values": {"filled_shells": {"K 3p": {"electrons_per_atom": 6.0, "centre_eV": -9.84, "lower_mark_eV": -9.9, "upper_mark_eV": -9.8}, "Bi 6s": {"electrons_per_atom": 1.9, "centre_eV": -7.03, "lower_mark_eV": -9.1, "upper_mark_eV": -0.2}, "Bi 6p": {"electrons_per_atom": 1.0, "centre_eV": -3.76, "lower_mark_eV": -4.3, "upper_mark_eV": -2.7}, "F 2p": {"electrons_per_atom": 5.7, "centre_eV": -2.36, "lower_mark_eV": -3.9, "upper_mark_eV": -1.2}}, "shares_within_0.3_eV_of_the_valence_band_top_percent": {"F 2p": 73, "Bi 6s": 25, "Bi 6p": 1, "the rest": 1}, "shares_within_0.3_eV_of_the_conduction_band_bottom_percent": {"Bi 6p": 72, "F 2p": 4, "Bi 6s": 1, "the rest": 23}, "shares_of_the_highest_filled_state_percent": {"F 2p": 71, "Bi 6s": 27, "Bi 6p": 1, "the rest": 1}, "shares_of_the_lowest_empty_state_percent": {"Bi 6p": 72, "F 2p": 3, "Bi 6s": 1, "the rest": 25}}, "structure": {"cell": {"a": 4.094, "b": 5.831, "c": 7.724, "alpha": 96.06, "beta": 91.47, "gamma": 89.56}, "sites": [["K", "1a", 0, 0, 0], ["Li", "1b", 0, 0, 0.5], ["Bi", "2i", 0.4715, 0.4609, 0.7409], ["F", "2i", 0.0018, 0.3585, 0.2424], ["F", "2i", 0.0402, 0.1914, 0.7034], ["F", "2i", 0.4772, 0.7336, 0.5483], ["F", "2i", 0.5015, 0.7202, 0.9901]], "relaxed_in": "r²SCAN", "starting_structure": "a calculated one from the Alexandria database"}, "ground_state": {"method": "r²SCAN", "program": "our DFT code", "energy_above_hull_meV_per_atom": 69, "magnetic_order": "none"}, "notes_on_the_results": {"notes": ["The highest energy at which K 3p holds most of the states is −9.74 eV, and the next band begins 0.35 eV above that."]}, "run_times": {"this_property": ["Our DFT code, r²SCAN single point with density of states (12 atoms, 120 k-points, 1,120-point k-mesh for the density of states): 46 s on 16 vCPUs (Intel Xeon)."]}}